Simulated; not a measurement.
{"formula": "C7H6Cl2O3S", "space_group": "P-1", "property": "refractive index and optical absorption", "method": {"name": "r²SCAN+rVV10 by independent particles, moved to HSE06's gap, without excitons, local fields, phonons or spin–orbit coupling", "program": "dft", "known_error": "In our tests on three crystals of molecules or rare-gas atoms the refractive index was 6 to 9% too high, partly because their relaxed cells are denser than the measured ones."}, "notes": ["The onsets rest on HSE06's gap, which is too narrow in such crystals, and leave out excitons, which lower a real edge and so take back much of that error, or reverse it. In our two tests, that gap lay 0.3 and 0.4 eV above the measured edge of absorption.", "Coordinates of k are in the reciprocal axes of the conventional cell.", "The remaining notes are on the crystal's structure and ground state.", "In a crystal of molecules, the gap in r²SCAN+rVV10 was typically 35 to 45% narrower than by G₀W₀ in our tests."], "values": {"refractive_index_at_long_wavelengths": 1.71, "electronic_permittivity": 2.91, "refractive_index_at_589_nm": 1.73, "refractive_index_at_589_nm_by_polarisation": {"at 29° from c": 1.68, "at 45° from b": 1.73, "at 46° from a": 1.78}, "birefringence_at_long_wavelengths": 0.086, "birefringence_at_589_nm": 0.092, "abbe_number": 40, "onset_of_direct_absorption_at_1_per_μm_eV": 3.72, "onset_above_band_gap_eV": 0.12, "onset_of_direct_absorption_at_10_per_μm_eV": 5.49, "direct_absorption_at_589_nm_per_μm": 0, "efficiency_of_an_ideal_solar_cell_0.5_μm_thick_by_direct_absorption_percent": 0.5}, "structure": {"cell": {"a": 6.084, "b": 8.031, "c": 10.243, "alpha": 74.56, "beta": 77.97, "gamma": 71.21}, "sites": [["C", "2i", 0.0438, 0.4912, 0.2312], ["C", "2i", 0.107, 0.622, 0.1015], ["C", "2i", 0.1101, 0.1696, 0.3598], ["C", "2i", 0.1256, 0.5915, 0.3159], ["C", "2i", 0.1531, 0.7408, 0.1835], ["C", "2i", 0.2026, 0.2989, 0.2414], ["C", "2i", 0.4442, 0.303, 0.2586], ["H", "2i", 0.0013, 0.3548, 0.6028], ["H", "2i", 0.1426, 0.5008, 0.7472], ["H", "2i", 0.192, 0.9286, 0.4669], ["H", "2i", 0.2126, 0.2511, 0.1489], ["H", "2i", 0.4455, 0.8294, 0.6998], ["H", "2i", 0.4648, 0.64, 0.838], ["O", "2i", 0.0921, 0.7907, 0.5816], ["O", "2i", 0.1362, 0.6264, 0.9819], ["O", "2i", 0.2639, 0.0136, 0.3908], ["S", "2i", 0.3874, 0.4429, 0.3823], ["Cl", "2i", 0.0875, 0.0608, 0.8149], ["Cl", "2i", 0.4218, 0.7937, 0.1289]], "relaxed_in": "r²SCAN+rVV10", "starting_structure": "a measured one from the Crystallography Open Database"}, "ground_state": {"method": "r²SCAN+rVV10", "program": "dft", "energy_above_hull_meV_per_atom": 278, "magnetic_order": "none"}, "notes_on_the_results": {"notes": ["Every transition is moved up by 1.08 eV, which makes the least direct gap 3.68 eV, as in HSE06. The band gap in HSE06 is 3.60 eV, and without phonons nothing is absorbed between the two.", "The transition across r²SCAN+rVV10's least direct gap, at a point near k = (0.21, 0.14, 0.57), is weak: its Kane energy 2|p|²/m is 0.01 eV, as a mean over polarisations. No transition at that point up to 3.0 eV higher has a mean Kane energy of 1 eV.", "Some polarisation reaches 1 per μm at 3.69 eV, and each has done so by 4.59 eV. But they don't all reach it at once until 5.46 eV.", "Up to 11 eV, the mean ε₂, smoothed by 0.1 eV, has 5 peaks, of which the lowest in energy and the most prominent are 0.23 at 4.1 eV, 0.49 at 5.5 eV, 3.2 at 8.9 eV and 3.8 at 10.6 eV."]}, "run_times": {"this_property": ["HSE06 single point with band energies (38 atoms, 24 k-points, bands at 7 k-points): 27 s on 32 vCPUs (AMD EPYC).", "r²SCAN+rVV10 single point with independent-particle optics (38 atoms, 48 k-points, 12-point k-mesh for the optics, 175 bands, k·p interpolation between the k-points): 20 s on 16 vCPUs (AMD EPYC).", "r²SCAN+rVV10 single point with independent-particle optics (38 atoms, 48 k-points, 1 k-point for the optics, 57 empty bands): 29 s on 16 vCPUs (AMD EPYC).", "Together these used 27 vCPU-minutes."]}}